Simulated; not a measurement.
{"formula": "SrO", "space_group": "Fm-3m", "property": "barrier to an ion's migration", "of": {"ion": "O", "charge": -2, "mechanism": "vacancy", "path": "the easiest"}, "method": {"name": "r²SCAN in a supercell, on paths from nudged elastic bands in the learned potential PET-MAD", "program": "The DFT code, with UPET 0.3.1 and ASE 3.30 for the paths", "known_error": "For doubly charged ions in crystals without moments we have compared only four barriers with measurements, which plain r²SCAN missed by 0.1 to 0.3 eV, three of them too low."}, "notes": ["The barrier is the least energy, above the lowest form of one isolated vacancy, at which the hops that were found join into an endless path. The energy to make the vacancy, its binding to other defects, and zero-point motion are left out.", "The supercell has 54 atoms and repeats every 10.9 Å, with the crystal's lattice held. The vacancy is made by removing O²⁻, against a uniform background charge, so no polaron goes with it.", "The potential's own values come from structures that the learned potential PET-MAD relaxed and DFT didn't. The potential was trained on r²SCAN, and has no notion of charge.", "Within one search, any second potential only recalculates the energies, with no atom moved, and its figures aren't given here.", "Fixed settings of the search for hops, unless a run says otherwise: BFGS relaxes the defect's forms to 0.015 eV/Å or for 150 steps, whichever comes first. A band starts with 5 to 9 images between its ends, and has springs of 1 eV/Å² and the improved tangent. FIRE moves it to 0.3 eV/Å or for 25 steps, and then, with its top image climbing and looser limits for the others, to 0.04 eV/Å or for 80 steps. A band that passes a resting place is split there. A top image that hasn't settled is then moved on its own, by BFGS. A hop is given up if its ends relax to other places, if over 0.12 eV/Å is left on its top image, or if an atom jumps over 2.2 Å between images. In a larger cell BFGS relaxes each form and saddle to 0.01 eV/Å or for 110 steps, with a saddle kept from moving along its band. Any band still running 120 minutes into the search is stopped, and so is any relaxation at 180 minutes.", "Fixed settings of DFT's correction of a hop: it takes up to 10 quasi-Newton steps, which start from the potential's force constants and move no atom over 0.2 Å. They end once the next is predicted to change the energy by under 0.02 eV, or 0.06 after the last that is allowed, and that change is added. A saddle whose first forces reach 0.15 eV/Å (rms) is also tested by a step off it, if any step is left.", "The remaining notes are on the crystal's structure and ground state.", "The gap in r²SCAN is typically 20 to 30% too narrow, by our tests."], "caution": "Some of these results are doubtful; see the notes after them.", "values": {"barrier_eV": 1.65, "path_crosses_the_crystal": "in all three directions", "hops_calculated_in_DFT": [{"between": "two O sites", "length_Å": 3.65, "direction": "along ⟨110⟩", "saddle_above_the_lowest_form_eV": 1.65}], "neighbours_of_the_moving_ion": {"at_the_limiting_saddle": "2 Sr at 2.24 Å, 2 more Sr at 2.78 Å and 4 O at 3.07 to 3.48 Å", "nearest_other_atom_there": "Sr at 3.43 Å", "nearest_Sr_there_had_they_not_moved": "1.85 Å", "nearest_Sr_when_it_is_on_its_lattice_site": "6 at 2.58 Å"}, "by_the_learned_potential_alone": {"barrier_without_size_correction_eV": null, "energies_along_the_limiting_hop_without_size_correction_eV": [0.0, 0.38, 1.26, 2.02, 2.32, 2.07, 1.34, 0.41, 0.0], "limiting_hop_bows_by_Å": 0.5}}, "structure": {"cell": {"a": 5.16}, "sites": [["Sr", "4a", 0, 0, 0], ["O", "4b", 0.5, 0.5, 0.5]], "relaxed_in": "r²SCAN", "starting_structure": "a measured one from the Crystallography Open Database"}, "ground_state": {"method": "r²SCAN", "program": "dft", "energy_above_hull_meV_per_atom": 0, "magnetic_order": "none"}, "notes_on_the_results": {"notes": ["The barrier isn't corrected for the strain between the defect and its periodic copies, which is often worth 0.1 eV. The potential's correction, from a cell of 324 atoms (19.0 Å), wasn't applied, since the potential is too far from r²SCAN here. By a sum over point charges, the charge's interaction with its copies makes the barrier too high by about 0.9 eV divided by the static permittivity, which wasn't calculated.", "On the potential's vacancy and saddle, r²SCAN found forces of 0.42 eV/Å (rms). Relaxing them in r²SCAN moved atoms by up to 0.13 Å. That took 2 steps for the vacancy and 1 step for the saddle.", "The potential's own barrier has no value, since the top of a hop that may decide the barrier changes from 2.32 to 1.75 eV between supercells of 54 and 324 atoms. Taken as they stand, its energies give 2.32 eV in this supercell.", "The search follows a limited number of forms and hops, and can miss a lower path. Of 2 candidate hops, 1 was followed to a saddle.", "The remaining notes are on the crystal's structure and ground state.", "Learned potentials relaxed some other structures of this formula and put them higher, and DFT didn't calculate them, so one may still be lower."]}, "run_times": {"this_property": ["The learned potential PET-MAD, relaxations and nudged elastic bands for a vacancy's hops (53 atoms, at least 1 path, minima and saddles relaxed again with 323 atoms): 1.7 min on 16 vCPUs (Intel Xeon).", "The learned potential PET-MAD, finite-difference Hessian to precondition DFT's steps, 2 runs (53 atoms): 26 to 27 s each on 4 vCPUs (AMD EPYC).", "r²SCAN single point, 6 runs (53 atoms, 1 k-point, charged cell): 22 to 29 s each on 4 vCPUs (Intel Xeon), summing to 2.5 min.", "Together these used 41 vCPU-minutes."]}}